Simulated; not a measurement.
{"series": "Splitting the dimer of B(OEt)Z2, in the gas", "what_changes": "the ligand Z", "about": "These values are gathered from the members' own records, and the series may have further members that aren't given here. A pair of members is compared in the methods that have both. The methods disagree on it if two put it in opposite orders, each by more than any stated margin, and it's otherwise too close to tell if one is within that margin. Signs are counted likewise. A percentage is null where the mean size is within the margin. Agreement between methods doesn't show that they're right.", "quantities": [{"quantity": "the reaction's enthalpy at 298 K, in kJ/mol", "methods_and_checks": ["Single points, in Gaussian bases, on PBE0-D3(BJ) structures, with shared vibrational and spin–orbit terms. CCSD(T) is in a triple-zeta basis, with MP2's correction to quadruple zeta. A member may never have been made. The check that follows covers only the members that are marked as within it. On 20 measured enthalpies of splitting dimers (halides of Li, Na, K, Al, Ga, In, Sn and Fe, and Al2Me6), ωB97M-V is off by a mean of 5 kJ/mol (3.1%), and passes the marks that were set beforehand."], "members": [{"member": "BH2(OEt) (Z = H)", "note": "The dimer is bridged by 2 OEt.", "ωB97M-V": 49.7, "PBE0-D3(BJ)": 54.6, "r²SCAN-D4": 50.6, "ωB97M(2)": 48.5, "CCSD(T)": 50.4}, {"member": "BMe2(OEt) (Z = Me)", "note": "The dimer is bridged by 2 OEt.", "ωB97M-V": 28.2, "PBE0-D3(BJ)": 24.9, "r²SCAN-D4": 20.2, "ωB97M(2)": 26.5, "CCSD(T)": 31.7}, {"member": "BCl2(OEt) (Z = Cl)", "note": "The dimer is bridged by 2 OEt.", "ωB97M-V": 46.8, "PBE0-D3(BJ)": 42.0, "r²SCAN-D4": 34.7, "ωB97M(2)": 44.8, "CCSD(T)": 46.1}], "agreement": {"margin": 4.0, "all methods": {"on_each_member's_sign": {"agree": 3, "disagree": 0}, "on_each_pair's_order": {"agree": 2, "disagree": 0, "too_close_to_tell": 1}}, "PBE0-D3(BJ) against ωB97M-V": {"on_each_member's_sign": {"agree": 3, "disagree": 0}, "on_each_pair's_order": {"agree": 2, "disagree": 0, "too_close_to_tell": 1}, "mean_difference": -1.07, "mean_absolute_difference_as_percent_of_the_mean_size": 10.4, "mean_absolute_difference_in_changes_between_members_as_percent_of_their_mean_size": 45.1}, "r²SCAN-D4 against ωB97M-V": {"on_each_member's_sign": {"agree": 3, "disagree": 0}, "on_each_pair's_order": {"agree": 2, "disagree": 0, "too_close_to_tell": 1}, "mean_difference": -6.4, "mean_absolute_difference_as_percent_of_the_mean_size": 16.8, "mean_absolute_difference_in_changes_between_members_as_percent_of_their_mean_size": 60.5}, "ωB97M(2) against ωB97M-V": {"on_each_member's_sign": {"agree": 3, "disagree": 0}, "on_each_pair's_order": {"agree": 2, "disagree": 0, "too_close_to_tell": 1}, "mean_difference": -1.63, "mean_absolute_difference_as_percent_of_the_mean_size": 3.9, "mean_absolute_difference_in_changes_between_members_as_percent_of_their_mean_size": 3.7}, "CCSD(T) against ωB97M-V": {"on_each_member's_sign": {"agree": 3, "disagree": 0}, "on_each_pair's_order": {"agree": 2, "disagree": 0, "too_close_to_tell": 1}, "mean_difference": 1.17, "mean_absolute_difference_as_percent_of_the_mean_size": 3.9, "mean_absolute_difference_in_changes_between_members_as_percent_of_their_mean_size": 19.5}}}]}